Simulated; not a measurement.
{"formula": "La2Ir3AuSb4", "space_group": "P-4m2", "property": "Bader charges", "method": {"name": "r²SCAN, with Bader's analysis of the density", "program": "our DFT code", "known_error": "In our tests on over 100 crystals, our DFT code's and VASP's mean charges of an element differed by 0.01 e in the median, and by about 0.3 e at most, in perchlorates, where our DFT code's match a calculation with all the electrons."}, "notes": ["Sites are numbered by element in the order of the structure's list, and are given only where an element's atoms differ by 0.05 e or more.", "A Bader charge is not an oxidation state: in a salt it's usually smaller, and in an alloy it also counts how the atoms share the space.", "Our own script averages the atoms' charges, and gives any maximum of the density on a bond between two like atoms of a non-metal or metalloid to those atoms.", "Electrons between the atoms, as in an electride, count as an atom's unless the density has a maximum there.", "The values leave out spin–orbit coupling."], "values": {"mean_charges_e": {"La": 1.62, "Ir": -1.21, "Au": -0.73, "Sb": 0.28}, "charges_of_unlike_sites_e": {"Ir1": -1.04, "Ir2": -1.29, "Sb1": 0.35, "Sb2": 0.35, "Sb3": 0.21}, "mean_basin_volumes_Å3": {"La": 22.5, "Ir": 24.3, "Au": 22.9, "Sb": 21.2}}, "structure": {"cell": {"a": 4.659, "c": 10.386}, "sites": [["La", "2g", 0, 0.5, 0.2478], ["Ir", "1a", 0, 0, 0], ["Ir", "2g", 0, 0.5, 0.6153], ["Au", "1b", 0.5, 0.5, 0], ["Sb", "1c", 0.5, 0.5, 0.5], ["Sb", "1d", 0, 0, 0.5], ["Sb", "2g", 0, 0.5, 0.8643]], "relaxed_in": "r²SCAN", "starting_structure": "a calculated one from the Alexandria database"}, "ground_state": {"method": "r²SCAN", "program": "our DFT code", "energy_above_hull_meV_per_atom": 60, "magnetic_order": "none"}, "run_times": {"this_property": ["Our DFT code, r²SCAN single point with Bader charges (10 atoms, 384 k-points): 42 s on 4 vCPUs (AMD EPYC)."]}}